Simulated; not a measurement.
{"material": "Al0.75Sc0.25N with La on 8.33% of the cation sites, as a (0001) film at -2% biaxial strain", "wanted": "its permittivity, stiffness and piezoelectric constants", "series": ["Wurtzites with 4 La on cation sites, in a cell of 48 formula units, as a film at -2% strain: the host changes", "Al0.75Sc0.25N with 4 X on cation sites, in a cell of 48 formula units, as a film at -2% strain: the element X changes", "Al0.75Sc0.25N with 4 La on cation sites, in a cell of 48 formula units, as a film: the strain changes", "Al0.75Sc0.25N with n La on cation sites, in a cell of 48 formula units, as a film at -2% strain: the number n changes"], "method": "Plane-wave PAW DFT in our DFT code, at 0 K, in a neutral periodic cell of 48 formula units, Al32Sc12La4N48, with a smooth cutoff centred at 570 eV (510 in HSE06). Structures were searched with the learned potential PET-MAD, and relaxed on the forces of r²SCAN+rVV10. The cations are in one fixed quasi-random arrangement. The film is a bulk cell with no surfaces, whose plane is held at this strain from the same composition's stress-free wurtzite phase (positive is tensile). Its height is free. Values in r²SCAN, PBEsol and LDA are each relaxed again in that functional, on its own lattice. Gaps are between the last filled and the first empty level on four k-points that include Γ, after a search for lower electronic states, and HSE06's are on the r²SCAN+rVV10 structures. Optical permittivities and Born charges are by perturbation theory, on k-points that our DFT code refines. The ions' harmonic response, the stiffness and the Berry phases are by finite differences on the k-point (¼, ¼, ¼).", "definitions": "Permittivities are relative and at fixed strain, stiffnesses are at fixed field, and piezoelectric constants are the proper ones. All are those of one domain, with no part from moving walls, hopping defects or a change of phase. Axis 3 is c, from a cation to the anion that it bonds along c, and the tensors are averaged about it. d33f = e33/C33 and e31f = e31 − e33·C13/C33 are a clamped film's, kt² = e33²/(e33² + ε₀·ε33·C33), and the sound speed is the longitudinal one at open circuit. Stiffnesses are the slopes of the stress in the strained state, and C13 is that of σ3. The effective polar frequency is that at which one vibration with all the Born charges' strength would give the ions' part of the permittivity. The shifts are means along axis 3, for a field or a strain along it, and linearity is tested only there. Coordinations are Hoppe's effective ones.", "known_errors": ["Mean errors of r²SCAN+rVV10 against measurements at room temperature, with marks that were set beforehand: undoped wurtzites' stiffness, 5% on 15 values (mark 10%); undoped wurtzites' piezoelectric constants, 17% on 6 values (mark 20%); undoped wurtzites' static permittivity, 8% on 5 values (mark 15%); AlScN's stiffness, 5% on 14 values (mark 10%) and 8% on 6 changes with doping (mark 50%); AlScN's piezoelectric constants e, 10% on 11 values (mark 20%) and 22% on 2 changes with doping (mark 50%); AlScN's piezoelectric constants d, 13% on 7 values (mark 30%); d33 in wurtzite alloys other than AlScN, 57% on 4 values (mark 30%), which misses; their gain in d33, 37% on 6 changes with doping (mark 50%); AlN alloys' coupling, 36% on 7 values (mark 30%) and 65% on 2 changes with doping (mark 50%), which misses; AlN alloys' sound speed, 6% on 5 values (mark 7%) and 20% on 3 changes with doping (mark 50%); AlN alloys' static permittivity, 19% on 8 values (mark 20%); wurtzites' optical permittivity, 12% on 11 values (mark 10%) and 37% on 5 changes with doping (mark 50%), which misses.", "For AlN and its alloys alone, the sizes were off by these amounts: static permittivity −35 to +15% (9 values); constants e −13 to +24% (14 values); constants d −22 to +28% (9 values); coupling −4 to +94% (7 values); stiffness −16 to +14% (19 values); optical permittivity −6 to −3% (3 values).", "Most alloys' measured values are films' or resonators', and laboratories differ by up to about half, so that error may not all be the method's. Strained films, GaN's piezoelectric constants and hosts other than AlN, GaN and ZnO weren't checked against measurements.", "Against denser k-meshes, in three alloys, the semilocal permittivities, stiffnesses and e33 moved by 0.2% at most, and the shears' e by under 2%.", "In 8 polar cells VASP, along our DFT code's patterns of shifts, differed on average by 12.6% in the ions' part of ε33, 1.2% in e33 and 0.3% in C33.", "In 12 nitride alloys, the standard deviation between two or three quasi-random arrangements was 0 to 8% in e33, 1 to 12% in d33f and 0 to 5% in ε33."], "phases": {"wurtzite": {"static_permittivity_33": {"r²SCAN+rVV10": 13.88, "r²SCAN": 13.88, "PBEsol": 14.75, "LDA": 14.64}, "static_permittivity_11": {"r²SCAN+rVV10": 10.71, "r²SCAN": 10.7, "PBEsol": 11.35, "LDA": 11.24}, "optical_permittivity_33": {"r²SCAN+rVV10": 5.42, "r²SCAN": 5.39, "PBEsol": 5.95, "LDA": 5.9}, "optical_permittivity_11": {"r²SCAN+rVV10": 5.28, "r²SCAN": 5.25, "PBEsol": 5.78, "LDA": 5.75}, "e33_C_per_m2": {"r²SCAN+rVV10": 1.9, "r²SCAN": 1.82, "PBEsol": 2.02, "LDA": 2.15}, "e31_C_per_m2": {"r²SCAN+rVV10": -0.71, "r²SCAN": -0.7, "PBEsol": -0.72, "LDA": -0.74}, "e15_C_per_m2": {"r²SCAN+rVV10": -0.6, "r²SCAN": -0.57, "PBEsol": -0.6, "LDA": -0.63}, "d33f_pm_per_V": {"r²SCAN+rVV10": 7.26, "r²SCAN": 7.01, "PBEsol": 8.49, "LDA": 8.62}, "e31f_C_per_m2": {"r²SCAN+rVV10": -1.59, "r²SCAN": -1.53, "PBEsol": -1.72, "LDA": -1.81}, "thickness_coupling_kt2_percent": {"r²SCAN+rVV10": 10.1, "r²SCAN": 9.4, "PBEsol": 11.6, "LDA": 12.5}, "C33_GPa": {"r²SCAN+rVV10": 261, "r²SCAN": 260, "PBEsol": 238, "LDA": 249}, "C11_GPa": {"r²SCAN+rVV10": 286, "r²SCAN": 287, "PBEsol": 268, "LDA": 279}, "C12_GPa": {"r²SCAN+rVV10": 159, "r²SCAN": 156, "PBEsol": 153, "LDA": 162}, "C13_GPa": {"r²SCAN+rVV10": 120, "r²SCAN": 118, "PBEsol": 118, "LDA": 125}, "C44_GPa": {"r²SCAN+rVV10": 71, "r²SCAN": 72, "PBEsol": 65, "LDA": 67}, "sound_speed_along_c_km_per_s": {"r²SCAN+rVV10": 8.65, "r²SCAN": 8.61, "PBEsol": 8.33, "LDA": 8.46}, "gap_eV": {"r²SCAN+rVV10": 3.0, "r²SCAN": 3.04, "PBEsol": 2.63, "LDA": 2.56, "HSE06": 3.85}, "lattice_constants_A": {"r²SCAN+rVV10": [3.226, 5.192], "r²SCAN": [3.23, 5.205], "PBEsol": [3.231, 5.183], "LDA": [3.206, 5.135]}, "what_explains_them_in_r²SCAN+rVV10": {"c_over_a": 1.61, "mean_u": 0.3843, "least_and_most_buckling_of_a_column_A": [0.26, 0.74], "volume_per_cation_site_A3": 23.4, "density_g_per_cm3": 3.889, "by_element": {"Al": {"coordination": 4.0, "bond_A": 1.898, "bader_charge_e": 2.49, "born_charge_11_33_e": [2.63, 2.74], "shift_against_N_pm_per_MV_per_cm": 0.28, "shift_against_N_pm_per_percent_of_strain": 0.69}, "La": {"coordination": 4.0, "bond_A": 2.305, "bader_charge_e": 1.78, "born_charge_11_33_e": [3.82, 3.87], "shift_against_N_pm_per_MV_per_cm": 0.38, "shift_against_N_pm_per_percent_of_strain": 1.75}, "Sc": {"coordination": 3.9, "bond_A": 2.075, "bader_charge_e": 1.87, "born_charge_11_33_e": [3.11, 3.27], "shift_against_N_pm_per_MV_per_cm": 0.53, "shift_against_N_pm_per_percent_of_strain": 2.43}, "N": {"coordination": 3.6, "bond_A": 1.935, "bader_charge_e": -2.28, "born_charge_11_33_e": [-2.85, -2.96]}}, "mean_stress_in_the_plane_GPa": -6.3, "effective_polar_frequency_11_33_per_cm": [564, 470], "ions'_part_of_the_permittivity_33": {"linear": 8.46, "between fields of ±1 MV/cm": 8.45}, "with_the_ions_clamped": {"e33_C_per_m2": -0.68, "C33_GPa": 387}, "ions'_part_of_e33_C_per_m2": {"linear": 2.57, "between strains of ±0.5%": 2.58}}}}, "changes": {"from": "Al0.75Sc0.25N with La on 8.33% of the cation sites, as a (0001) film at 0% biaxial strain", "the wurtzite phase's static permittivity along c": {"r²SCAN+rVV10": -0.84, "r²SCAN": -0.9, "PBEsol": -1.03, "LDA": -0.92, "methods_agree_on_the_sign": "yes"}, "the wurtzite phase's e33, in C/m²": {"r²SCAN+rVV10": -0.36, "r²SCAN": -0.38, "PBEsol": -0.42, "LDA": -0.39, "methods_agree_on_the_sign": "yes"}, "the wurtzite phase's d33 with its plane clamped, in pm/V": {"r²SCAN+rVV10": -2.4, "r²SCAN": -2.44, "PBEsol": -3.09, "LDA": -2.88, "methods_agree_on_the_sign": "yes"}, "the wurtzite phase's thickness coupling kt², in %": {"r²SCAN+rVV10": -4.3, "r²SCAN": -4.3, "PBEsol": -5.2, "LDA": -5.0, "methods_agree_on_the_sign": "yes"}, "the wurtzite phase's C33, in GPa": {"r²SCAN+rVV10": 27, "r²SCAN": 27, "PBEsol": 27, "LDA": 28, "methods_agree_on_the_sign": "yes"}}, "r²SCAN+rVV10_structure_of_the_wurtzite_phase": {"cell_A": [[9.678, 0.0, 0.0], [0.0, 11.175, 0.0], [0.0, 0.0, 10.385]], "fractional_positions": {"Al": "0.0010 0.0045 0.9957; 0.1583 0.2466 0.0182; 0.9999 0.1577 0.2535; 0.1637 0.4048 0.2533; 0.9941 0.9949 0.4966; 0.1578 0.2428 0.4941; 0.9984 0.1454 0.7446; 0.9998 0.4959 0.0256; 0.1655 0.9290 0.2532; 0.9978 0.4979 0.5069; 0.1634 0.7530 0.5177; 0.9914 0.6698 0.7461; 0.1617 0.9175 0.7429; 0.3358 0.1750 0.2622; 0.5050 0.4097 0.2698; 0.5093 0.2436 0.4990; 0.3273 0.4934 0.0251; 0.4993 0.7653 0.9942; 0.5069 0.9266 0.2541; 0.5057 0.7563 0.5015; 0.5001 0.9163 0.7414; 0.8397 0.2378 0.0130; 0.6654 0.1631 0.2568; 0.6734 0.9958 0.4994; 0.8354 0.2357 0.4977; 0.6731 0.1513 0.7420; 0.8320 0.7640 0.9867; 0.8282 0.9296 0.2456; 0.6725 0.5048 0.5041; 0.8350 0.7533 0.5138; 0.6693 0.6874 0.7407; 0.8378 0.9174 0.7459", "La": "0.1783 0.4065 0.7675; 0.0052 0.6913 0.2574; 0.8327 0.3989 0.7570; 0.6531 0.5170 0.9965", "Sc": "0.1629 0.7521 0.9726; 0.3203 0.9974 0.0141; 0.4951 0.2485 0.9977; 0.3325 0.9945 0.4777; 0.3320 0.1506 0.7408; 0.4993 0.4149 0.7230; 0.3396 0.6814 0.2334; 0.3299 0.5040 0.4714; 0.3478 0.6704 0.7478; 0.6691 0.9970 0.9903; 0.8334 0.4055 0.2530; 0.6646 0.6837 0.2587", "N": "0.0012 0.0003 0.1850; 0.1643 0.2399 0.2015; 0.9983 0.1561 0.4342; 0.1478 0.4055 0.4403; 0.9991 0.9888 0.6800; 0.1513 0.2200 0.6725; 0.0010 0.1678 0.9378; 0.1631 0.4148 0.9932; 0.0099 0.4933 0.2052; 0.1899 0.7880 0.1621; 0.9999 0.6668 0.4779; 0.1447 0.9052 0.4335; 0.0034 0.5161 0.6856; 0.1581 0.7533 0.7071; 0.9775 0.6526 0.9420; 0.1535 0.9296 0.9221; 0.3361 0.0097 0.2265; 0.5036 0.2510 0.2052; 0.3350 0.1815 0.4445; 0.5177 0.4086 0.4538; 0.3313 0.9781 0.6793; 0.5164 0.2326 0.6812; 0.3133 0.1693 0.9456; 0.4578 0.4122 0.9230; 0.3369 0.4866 0.2157; 0.5050 0.7757 0.1753; 0.3315 0.6925 0.4416; 0.5210 0.9119 0.4342; 0.3410 0.5125 0.6625; 0.5125 0.7628 0.6797; 0.3510 0.6541 0.9606; 0.4854 0.9192 0.9245; 0.6635 0.0077 0.1938; 0.8335 0.2255 0.1954; 0.6691 0.1588 0.4396; 0.8330 0.4090 0.4669; 0.6682 0.9908 0.6889; 0.8374 0.2082 0.6744; 0.6811 0.1736 0.9264; 0.8496 0.4010 0.9922; 0.6550 0.5036 0.2216; 0.8152 0.7787 0.1661; 0.6730 0.6707 0.4577; 0.8338 0.9125 0.4347; 0.6596 0.5267 0.6911; 0.8359 0.7584 0.6935; 0.6638 0.7104 0.9213; 0.8513 0.9216 0.9274"}}, "run_times": ["one phase's search with PET-MAD, and its r²SCAN+rVV10 relaxations in our DFT code, 2 runs (96 atoms): 236 to 328 s each on 4 vCPUs (AMD EPYC).", "one phase's r²SCAN+rVV10 relaxations in our DFT code as a clamped film, with starts and steps from PET-MAD (96 atoms): 144 s on 8 vCPUs (Intel Xeon).", "r²SCAN+rVV10 relaxations and responses to fields and strains, for 1 phase, in our DFT code (96 atoms): 1,992 s on 16 vCPUs (Intel Xeon).", "the phases relaxed again in r²SCAN, in our DFT code, with steps from PET-MAD (96 atoms): 100 s on 8 vCPUs (AMD EPYC).", "r²SCAN relaxations and responses to fields and strains, for 1 phase, in our DFT code (96 atoms): 1,623 s on 16 vCPUs (Intel Xeon).", "the phases relaxed again in PBEsol, in our DFT code, with steps from PET-MAD (96 atoms): 58 s on 8 vCPUs (AMD EPYC).", "PBEsol relaxations and responses to fields and strains, for 1 phase, in our DFT code (96 atoms): 424 s on 16 vCPUs (AMD EPYC).", "the phases relaxed again in LDA, in our DFT code, with steps from PET-MAD (96 atoms): 76 s on 8 vCPUs (AMD EPYC).", "LDA relaxations and responses to fields and strains, for 1 phase, in our DFT code (96 atoms): 369 s on 16 vCPUs (Intel Xeon).", "HSE06 single points in our DFT code, with a search for lower electronic states (96 atoms): 204 s on 16 vCPUs (AMD EPYC)."]}